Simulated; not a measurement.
{"formula": "NbCrIr6", "space_group": "P-6m2", "property": "altermagnetism and spin splitting", "method": {"name": "r²SCAN", "program": "dft", "known_error": "Its classing of a given order agreed with a second analysis for all 137 antiferromagnets in our tests, so it is as sure as the calculated order and structure."}, "notes": ["In the calculated order, spins are opposed in all of the Cr–Cr pairs at 4.39 Å and in none at 5.49 Å. The real crystal's pattern can be another.", "The values leave out spin–orbit coupling.", "The remaining notes are on the crystal's structure and ground state.", "r²SCAN puts the magnetic metals Cr, Fe and Co too low in energy beside many of their compounds, so one that has been made can seem unstable, most of all where that element is among its competing phases.", "r²SCAN can give a metal moments that are too large, or that the real one lacks, and can choose the wrong order."], "values": {"is_altermagnet": false, "largest_spin_moment_within_a_sphere_μB": 2.24}, "structure": {"cell": {"a": 5.494, "c": 4.387}, "sites": [["Nb", "1a", 0, 0, 0], ["Cr", "1d", "1/3", "2/3", 0.5], ["Ir", "3j", 0.4971, 0.5029, 0], ["Ir", "3k", 0.8297, 0.1703, 0.5]], "relaxed_in": "r²SCAN", "starting_structure": "a calculated one from the Open Quantum Materials Database"}, "ground_state": {"method": "r²SCAN", "program": "dft", "energy_above_hull_meV_per_atom": 51, "magnetic_order": "antiferromagnetic"}, "notes_on_the_results": {"notes": ["It isn't an altermagnet, since a translation takes one spin's atoms to the other's, which makes the two spins' bands the same at every k-point. None of the orders that were searched is one."]}}